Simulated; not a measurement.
{"formula": "CuRh2S4", "space_group": "Fd-3m", "property": "relaxed structure and ground state", "method": {"name": "LAK", "program": "VASP 6.6.1", "in_general": "The crystal is relaxed with density functional theory in VASP, a plane-wave PAW code, using LAK, a meta-GGA functional, with spin. DFT starts from a learned potential's guess (PET-MAD or PET-OMat) where that lies near the starting structure, and from the starting structure too where the guess goes far. A few collinear magnetic orders are tried wherever a moment survives, and the relaxation keeps the starting symmetry unless such an order lowers it. All this is at 0 K, for perfectly ordered crystals, without zero-point energy, spin–orbit coupling, a Hubbard U or long-range dispersion forces. VASP gives the energies, forces and stresses, and our own optimiser moves the atoms and the cell, with the stress corrected for the finite cutoff."}, "structure": {"origin_choice": 2, "cell": {"a": 9.98}, "sites": [["Cu", "8a", 0.125, 0.125, 0.125], ["Rh", "16d", 0.5, 0.5, 0.5], ["S", "32e", 0.2593, 0.2593, 0.2593]], "relaxed_in": "LAK", "starting_structure": "a measured one from the Crystallography Open Database", "before_relaxation": {"space_group": "Fd-3m", "origin_choice": 2, "cell": {"a": 9.791}, "sites": [["Cu", "8a", 0.125, 0.125, 0.125], ["Rh", "16d", 0.5, 0.5, 0.5], ["S", "32e", 0.259, 0.259, 0.259]]}}, "values": {"volume_Å3_per_atom": 17.75, "density_g_per_cm3": 5.31, "formation_energy_eV_per_atom": -0.606, "band_gap_eV": 0.0, "magnetic_order": "none"}, "measured": ["Measured at an unlisted temperature: a = 9.791 Å (Riedel et al., Journal of Solid State Chemistry, 1981; COD 9012150). The relaxed volume is 5.9% larger. In the measured cell, the relaxed fractional coordinates put every atom within 0.01 Å of its measured place."], "notes_on_the_results": {"notes": ["Relaxed CuRh₂S₄: space group Fd-3m, 14 atoms in the primitive cell, 17.75 Å³ per atom, 5.31 g/cm³", "Neighbours: Cu has 4 S at 2.32 Å [CuS₄ tetrahedron]. Rh has 6 S at 2.41 Å [RhS₆ octahedron, angles 85 to 95°]. S has 1 Cu at 2.32 Å and 3 Rh at 2.41 Å. The shortest Rh–Rh distance is 3.53 Å.", "Formation energy: −0.606 eV per atom, from fcc Cu (space group Fm-3m), fcc Rh (space group Fm-3m) and orthorhombic S₈ (space group Fddd).", "Magnetism: no moments. No lower state came from starting with parallel or opposed spins.", "Band gap (LAK): none, so it is a metal. The density of states at the Fermi level, averaged over about 0.1 eV, is 0.85 per eV per atom."]}, "run_times": {"this_calculation": ["VASP, LAK single point, 5 runs (14 atoms): from 3.4 min (3×3×3 k-mesh, spin-polarised, light settings) to 11 min (6×6×6 k-mesh) on 4 vCPUs (AMD EPYC), summing to 31 min.", "VASP, LAK single point, 3 runs (spin-polarised, light settings): from 4.4 min (14 atoms, 5×5×5 k-mesh) to 11 min (28 atoms, 64 k-points) on 16 vCPUs, summing to 26 min.", "The learned potential PET-OMat, finite-difference Hessian to precondition DFT's relaxation (14 atoms): 9 s on 4 vCPUs (AMD EPYC).", "VASP, LAK relaxation (14 atoms, 5×5×5 k-mesh, 4 steps): 4.6 min on 16 vCPUs (AMD EPYC).", "VASP, LAK single point with band energies (14 atoms, 6×6×6 k-mesh, bands at 32 k-points): 5.1 min on 16 vCPUs (Intel Xeon).", "Together these used 11 vCPU-hours."]}}